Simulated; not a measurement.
{"formula": "Fr2CdS2", "space_group": "Ibam", "property": "refractive index and optical absorption", "method": {"name": "r²SCAN+rVV10 by independent particles, moved to HSE06's gap, without excitons, local fields, phonons or spin–orbit coupling", "program": "dft", "known_error": "In our tests on 54 crystals with direct gaps over 1.2 eV, it missed the refractive index measured below the gap by 3% on average, while Abbe numbers were about a quarter too high, and absorption near the edge was often only half the measured."}, "notes": ["The onsets share the error of HSE06's gap. In our tests on 150 semiconductors to which it gave 1 to 4 eV, HSE06 missed the measured gap by 0.3 eV on average, and was up to about 1 eV too narrow in ionic ones.", "The remaining notes are on the crystal's structure and ground state.", "Nearly all the compounds of Fr from which the hull is built are copies of like elements' compounds, so a missing competing phase is likelier than usual.", "The gap in r²SCAN+rVV10 is typically 20 to 30% too narrow, by our tests."], "caution": "Some of these results are doubtful; see the notes after them.", "values": {"refractive_index_at_long_wavelengths": 2.06, "electronic_permittivity": 4.23, "refractive_index_at_589_nm": 2.15, "refractive_index_at_589_nm_by_polarisation": {"along a": 2.13, "along b": 2.13, "along c": 2.2}, "birefringence_at_long_wavelengths": 0.068, "birefringence_at_589_nm": 0.077, "abbe_number": 14, "onset_of_direct_absorption_at_1_per_μm_eV": 3.01, "onset_above_band_gap_eV": 0.12, "onset_of_direct_absorption_at_10_per_μm_eV": 4.11, "direct_absorption_at_589_nm_per_μm": 0, "efficiency_of_an_ideal_solar_cell_0.5_μm_thick_by_direct_absorption_percent": 4.2}, "structure": {"cell": {"a": 7.433, "b": 14.198, "c": 6.763}, "sites": [["Fr", "8j", 0.1625, 0.35, 0], ["Cd", "4a", 0, 0, 0.25], ["S", "8j", 0.1837, 0.0976, 0]], "relaxed_in": "r²SCAN+rVV10", "starting_structure": "a guess, made by putting other elements into another crystal's structure, with its cell estimated from like compounds, by learned potentials and a fit to DFT's volumes"}, "ground_state": {"method": "r²SCAN+rVV10", "program": "dft", "energy_above_hull_meV_per_atom": 0, "magnetic_order": "none"}, "notes_on_the_results": {"notes": ["Every transition is moved up by 0.51 eV, which makes the least direct gap 2.97 eV, as in HSE06. The band gap in HSE06 is 2.89 eV, and without phonons nothing is absorbed between the two.", "The transition across r²SCAN+rVV10's least direct gap, at Γ, is allowed: its Kane energy 2|p|²/m is 1.90 eV, as a mean over polarisations (0.00 along a, 5.7 along b and 0.00 along c). Another strong transition lies only 0.03 eV higher, and isn't counted.", "Some polarisation reaches 1 per μm at 2.99 eV, and at 3.13 eV all of them do, a spread of 0.15 eV. By axis, it is first reached at 3.01 eV along a, 2.99 eV along b and 3.13 eV along c.", "Up to 10 eV, the mean ε₂, smoothed by 0.1 eV, has peaks of 6.1 at 5.7 eV and 4.1 at 7.7 eV.", "Sunlight (AM1.5G) offers 2.5 mA/cm² above the band gap of 2.89 eV, of which a film 500 nm thick on a mirror, with no reflection at its front, absorbs 1.8 by direct transitions. With only the radiative loss of a perfect absorber with that gap, a film's efficiency would be 4.2%.", "Spin–orbit coupling, which is left out, narrows the least direct gap by 0.06 eV, and may move the onsets by as much."]}, "run_times": {"this_property": ["HSE06 single point with band energies (10 atoms, 32 k-points, bands at 5 k-points): 27 s on 32 vCPUs (Intel Xeon).", "r²SCAN+rVV10 single point with independent-particle optics, 2 runs (10 atoms, 48 k-points): 41 s (1 k-point for the optics, 21 empty bands) and 4.5 min (61 empty bands, k·p interpolation between the k-points) on 4 vCPUs (AMD EPYC).", "Together these used 35 vCPU-minutes."]}}